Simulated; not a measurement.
{"formula": "Ni2Rh", "space_group": "P2_1/m", "property": "orbital make-up of the electronic states", "method": {"name": "r²SCAN, with Löwdin's projections of the states", "program": "our DFT code", "known_error": "In our tests on 61 crystals, our DFT code and VASP agreed within 0.05 eV on a centre and 1 point on a share nine times in ten, but another choice of orbitals often changes a share by 10 to 60% of itself, and typically moves a centre by 0.1 eV, or by 0.3 for an early metal's d and 0.7 for a metal's p."}, "notes": ["Our DFT code projects the states on free atoms' orbitals, made orthogonal by Löwdin's method, and our own script averages over energy, so counts and shares are approximate.", "A shell's centre is the mean energy of the middle 80% of its filled states, over all its element's atoms, and its marks are the means around their 10% and 90% points. Its count includes its share of the bonds, so a formally empty shell has one too.", "Energies are from the Fermi level, and states are counted down to −12 eV. A shell may have gaps between its marks, so its centre is a mean and needn't be a level. Weight in a distant band can pull a mark far out, and the centre too.", "Densities of states are of both spins, and are converged to about 5%, except beside narrow peaks and in dips. Those at the Fermi level are averaged over about 0.1 eV, so beside a steep edge they take in its tail.", "The rest of the states lies in shells that aren't named, such as most elements' outer s, or in no orbital, as between the atoms. Most metals' empty p shells aren't projected on, so their neighbours' counts and shares take in part of that weight.", "The remaining notes are on the crystal's structure and ground state.", "r²SCAN can give a metal moments that are too large, or that the real one lacks, and can choose the wrong order."], "caution": "The crystal's structure or ground state is in some doubt; see the notes after the results.", "structure": {"cell": {"a": 4.395, "b": 2.591, "c": 6.245, "beta": 90.49}, "sites": [["Ni", "2e", 0.0833, 0.25, 0.1677], ["Ni", "2e", 0.7585, 0.25, 0.5064], ["Rh", "2e", 0.4111, 0.25, 0.8245]], "relaxed_in": "r²SCAN", "starting_structure": "a calculated one from the Alexandria database"}, "values": {"filled_shells": {"Ni 3d": {"electrons_per_atom": 8.7, "centre_eV": -2.28, "lower_mark_eV": -4.3, "upper_mark_eV": -0.7}, "Rh 4d": {"electrons_per_atom": 8.3, "centre_eV": -3.1, "lower_mark_eV": -5.4, "upper_mark_eV": -0.7}}, "states_at_the_fermi_level_per_eV_per_atom": 0.96, "mean_states_per_eV_per_atom_in_ranges_from_the_fermi_level": {"−1.5 to 0 eV": 1.69, "−0.3 to 0 eV": 1.06, "0 to 0.3 eV": 1.01, "0 to 1.5 eV": 0.77}, "shares_at_the_fermi_level_percent": {"Ni 3d": 63, "Rh 4d": 30, "the rest": 7}, "states_at_the_fermi_level_per_eV_per_atom_of_its_element": {"Ni 3d": 0.91, "Rh 4d": 0.87}}, "ground_state": {"method": "r²SCAN", "program": "our DFT code", "energy_above_hull_meV_per_atom": 24, "magnetic_order": "ferromagnetic"}, "notes_on_the_results": {"notes": ["Within 1.5 eV of the Fermi level the density of states, per eV and atom and averaged over about 0.1 eV, is highest (2.40) at the lower end of that range. Within 1.5 eV of the Fermi level it is lowest (0.30) at the upper end of that range.", "The remaining notes are on the crystal's structure and ground state.", "Another structure of this formula, one from Alexandria in space group C2/c, lies 21 meV per atom below the crystal.", "The ground state leaves out spin–orbit coupling, which is strong on Rh, and can change or remove the moments, and with them the order and any gap."]}, "run_times": {"this_property": ["Our DFT code, r²SCAN single point with density of states (6 atoms, 672 k-points, 4,125-point k-mesh for the density of states, spin-polarised): 91 s on 16 vCPUs (Intel Xeon)."]}}